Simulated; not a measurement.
{"formula": "RbScSnCl6", "space_group": "P312", "property": "band gap", "method": {"name": "HSE06, without phonons or spin–orbit coupling, but for the values that name the coupling", "program": "dft"}, "notes": ["HSE06's band edges were sought on its k-mesh, at points where the ground state's bands lie at or near their edges, and where its own levels pointed to a narrower gap. So a place that symmetry doesn't fix is usually taken from those bands, and is only rough.", "The change that spin–orbit coupling makes to the gap is from HSE06 made self-consistent with it.", "Coordinates of k are in the reciprocal axes of the conventional cell."], "structure": {"cell": {"a": 7.024, "c": 6.703}, "sites": [["Rb", "1a", 0, 0, 0], ["Sc", "1d", "1/3", "2/3", 0.5], ["Sn", "1f", "2/3", "1/3", 0.5], ["Cl", "6l", 0.0348, 0.3887, 0.2827]], "relaxed_in": "r²SCAN+rVV10", "starting_structure": "a calculated one from the Alexandria database"}, "values": {"band_gap_eV": 4.2, "gap_type": "indirect, but nearly direct", "valence_top_at": "near k = (0.67, −0.33, 0.28)", "conduction_bottom_at": "near k = (0.33, −0.17, 0.11)", "least_direct_gap_eV": 4.22, "least_direct_gap_at": "near k = (0.67, −0.33, 0.17)", "band_gap_with_spin_orbit_eV": 4.15, "gap_type_with_spin_orbit": "direct, or nearly so", "least_direct_gap_with_spin_orbit_eV": 4.15}, "ground_state": {"method": "r²SCAN+rVV10", "program": "dft", "energy_above_hull_meV_per_atom": 44, "band_gap_eV": 3.25, "band_gap_with_spin_orbit_eV": 3.22, "magnetic_order": "none"}, "notes_on_the_results": {"on_the_method": {"known_error": "In our tests on ten ionic halides to which it gave 4 to 6 eV, HSE06 was 1.1 to 2.6 eV narrower than the measured band gap."}}, "run_times": {"this_property": ["HSE06 single point with band energies, 2 runs (9 atoms, 3×3×3 k-mesh): 13 s (bands at 3 k-points) and 33 s (bands at 6 k-points) on 16 vCPUs.", "HSE06+SOC single point with band energies (9 atoms, 3×3×3 k-mesh, bands at 3 k-points): 2.1 min on 16 vCPUs (AMD EPYC).", "Together these used 46 vCPU-minutes."]}}